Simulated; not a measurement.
{"formula": "SrLaZn2", "space_group": "P4/mmm", "property": "plasma frequency and Fermi velocity", "method": {"name": "r²SCAN", "program": "The DFT code and BoltzTraP2 26.3.1", "known_error": "In our tests on 28 metals, its plasma frequencies missed the measured ones by 13% in the median and were mostly too high, most of all in the magnets Fe and FeSn, at 1.7 and 2.6 times the measured."}, "notes": ["BoltzTraP2 interpolated the bands from 180 irreducible k-points. The sums over the Fermi surface are at 300 K, without spin–orbit coupling. The plasma frequency is Drude's, unscreened. All electrons are taken to have one mean free path λ, which isn't calculated. Correlations that make electrons heavier are left out."], "structure": {"cell": {"a": 5.409, "c": 3.785}, "sites": [["Sr", "1a", 0, 0, 0], ["La", "1c", 0.5, 0.5, 0], ["Zn", "2e", 0, 0.5, 0.5]], "relaxed_in": "r²SCAN", "starting_structure": "a calculated one from the Alexandria database"}, "values": {"plasma_frequency_eV": 3.56, "rms_fermi_velocity_1e5_m_per_s": 4.54, "resistivity_times_mean_free_path_1e-16_ohm_m2": 19.9, "lowest_plasma_frequency_eV": 3.33, "highest_plasma_frequency_eV": 3.98, "resistivity_times_mean_free_path_along_best_axis_1e-16_ohm_m2": 17.1, "resistivity_times_mean_free_path_along_worst_axis_1e-16_ohm_m2": 21.7}, "ground_state": {"method": "r²SCAN", "program": "dft", "energy_above_hull_meV_per_atom": 55, "magnetic_order": "none"}, "notes_on_the_results": {"notes": ["The plasma frequency is 3.33 eV in the ab plane and 3.98 along c, with a root mean square of 3.56. On their own k-mesh, these sums have 0.65 states per eV and atom at the Fermi level.", "The resistivity times λ is 21.7 × 10⁻¹⁶ Ω m² in the ab plane and 17.1 along c, with a harmonic mean of 19.9."]}, "run_times": {"this_property": ["r²SCAN single point with band energies, 3 runs (4 atoms, 384 k-points): from 9 s (bands at 80 k-points) to 17 s (bands at 320 k-points) on 4 vCPUs (AMD EPYC), summing to 37 s.", "BoltzTraP2, band interpolation and Boltzmann transport, 2 runs (4 atoms, 4 bands): 6 s (80 irreducible k-points) and 6 s (180 irreducible k-points) on 4 vCPUs (Intel Xeon).", "Together these used 3.3 vCPU-minutes."]}}